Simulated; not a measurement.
{"formula": "Li2(UO2)3(P2O7)2", "space_group": "P-1", "property": "relaxed structure and formation energy", "method": {"name": "r²SCAN", "program": "dft", "known_error": "On compounds of Pa to Cm in our tests, with or without rVV10, it missed over 50 measured formation enthalpies by 0.07 to 0.08 eV per atom and 147 volumes by 2.2% on average."}, "notes": ["A learned potential took the relaxation's first steps, and DFT finished it. No distortion of lower symmetry was looked for, except any that an order of spins or orbitals brings, so the crystal may be unstable against one.", "The values with spin–orbit coupling rest on a further run, with no atom moved. All the others leave it out. With Pa to Cm we haven't tested the coupling's effect on the formation energy against measurement, and it can differ much between functionals and between programs.", "The hull is built from a list of measured and predicted phases of these elements, in the same method. Most of those were relaxed by a learned potential and then loosely by DFT, which in a few left the potential's cell as it was.", "In our tests the cohesive energies of Th to Cm missed by up to 1 eV per atom.", "A label such as U1 counts that element's sites, in the structure's order.", "The formation energy is relative to bcc Li, α-U, black P (measured enthalpies usually start from red P or else from white P, which lies higher) and O₂ molecules.", "Our list of phases has no other structure of this formula, so none was compared.", "Uranium has no stable isotope, so this crystal is radioactive.", "Where empty 5f levels set the gap, that in r²SCAN can be far narrower than a hybrid functional's, and we haven't tested it against measurement.", "With spin–orbit coupling a gap in r²SCAN is usually too narrow, so it needn't be nearer the real one than the gap without."], "structure": {"cell": {"a": 5.339, "b": 6.741, "c": 12.587, "alpha": 95.19, "beta": 99.17, "gamma": 110.84}, "sites": [["Li", "2i", 0.3853, 0.4304, 0.1888], ["U", "1a", 0, 0, 0], ["U", "2i", 0.1165, 0.6549, 0.3689], ["P", "2i", 0.0087, 0.1692, 0.3567], ["P", "2i", 0.4792, 0.0776, 0.8142], ["O", "2i", 0.0145, 0.3112, 0.4598], ["O", "2i", 0.0623, 0.2754, 0.0468], ["O", "2i", 0.1125, 0.992, 0.3726], ["O", "2i", 0.1537, 0.3271, 0.2869], ["O", "2i", 0.2266, 0.4509, 0.7104], ["O", "2i", 0.2831, 0.1201, 0.8795], ["O", "2i", 0.3094, 0.9365, 0.6991], ["O", "2i", 0.3194, 0.7176, 0.2122], ["O", "2i", 0.3769, 0.0586, 0.1324], ["O", "2i", 0.4534, 0.7471, 0.445]], "relaxed_in": "r²SCAN", "before_relaxation": {"source": "a calculated one from the Materials Project", "space_group": "P-1", "cell": {"a": 5.409, "b": 6.778, "c": 12.679, "alpha": 94.83, "beta": 99.14, "gamma": 110.45}, "sites": [["Li", "2i", 0.3921, 0.426, 0.189], ["U", "1a", 0, 0, 0], ["U", "2i", 0.1179, 0.6574, 0.3685], ["P", "2i", 0.0068, 0.1707, 0.3568], ["P", "2i", 0.4792, 0.0725, 0.8148], ["O", "2i", 0.0086, 0.3102, 0.4597], ["O", "2i", 0.0583, 0.2776, 0.0444], ["O", "2i", 0.1104, 0.9924, 0.3729], ["O", "2i", 0.154, 0.3306, 0.2881], ["O", "2i", 0.2244, 0.447, 0.7116], ["O", "2i", 0.2872, 0.1153, 0.882], ["O", "2i", 0.3074, 0.9328, 0.7005], ["O", "2i", 0.3222, 0.7238, 0.2131], ["O", "2i", 0.3752, 0.0653, 0.133], ["O", "2i", 0.4547, 0.7454, 0.445]]}}, "values": {"formation_energy_eV_per_atom": -2.794, "energy_above_hull_meV_per_atom": 0, "cohesive_energy_eV_per_atom": 5.89, "band_gap_eV": 2.69, "gap_is_direct": true, "least_direct_gap_eV": 2.69, "density_g_per_cm3": 4.72, "volume_Å3_per_atom": 14.23, "magnetic_order": "none", "formation_energy_with_spin_orbit_eV_per_atom": -2.803, "band_gap_with_spin_orbit_eV": 2.39, "least_direct_gap_with_spin_orbit_eV": 2.39, "dimensions_of_bonding": 3, "is_polar": false, "nearest_neighbours_Å": {"P–O": 1.5, "U–O": 1.76, "Li–O": 1.89}, "neighbours": {"Li": "5 O (4 at 1.89 to 2.16 and 1 at 2.52 Å) [distorted LiO₅ square pyramid]", "U1": "6 O (2 at 1.79, 2 at 2.29 and 2 at 2.31 Å, the nearest two 180° apart) [UO₆ octahedron, uneven bonds, angles 84 to 96°]", "U2": "7 O (2 at 1.76 to 1.79 and 5 at 2.28 to 2.60 Å, the nearest two 177° apart)", "P1 and P2": "4 O at 1.50 to 1.60 Å", "O1": "1 P at 1.53 Å and 2 U at 2.39 and 2.60 Å", "O2 and O5": "1 U at 1.79 Å and 1 Li at 2.08 to 2.16 Å", "O3 and O6": "1 P at 1.50 to 1.52 Å and 1 U at 2.28 to 2.31 Å", "O4 and O8": "1 P at 1.52 Å, 1 Li at 1.89 to 2.09 Å and 1 U at 2.40 to 2.44 Å", "O7": "2 P at 1.60 Å (134° apart)", "O9": "1 P at 1.53 Å, 1 U at 2.29 Å and 1 Li at 2.52 Å", "O10": "1 U at 1.76 Å"}, "shortest_distances_of_other_pairs_Å": {"Li–U": 3.35}, "lowest_mixture_of_other_formulas": [{"formula": "Li(UO2)4(PO4)3", "space_group": "P2_1/c", "share_of_atoms": 0.483, "formation_energy_eV_per_atom": -2.929}, {"formula": "U2O3(PO4)2", "space_group": "I4/mmm", "share_of_atoms": 0.259, "formation_energy_eV_per_atom": -2.841, "structure_is_from": "our own calculations"}, {"formula": "LiPO3", "space_group": "P2/c", "share_of_atoms": 0.259, "formation_energy_eV_per_atom": -2.458}], "energy_above_that_mixture_meV_per_atom": -10}, "notes_on_the_results": {"notes": ["Through its 5 O, Li shares edges with 2 U, and corners with 1 U and 3 P. Through its 6 O, U1 shares edges with 2 Li, and corners with 4 P. Through its 7 O, U2 shares edges with 1 Li, 1 U and 1 P, and corners with 1 Li and 3 P. Through its 4 O, P1 shares an edge with 1 U, and corners with 1 Li, 2 U and 1 P (P–O–P 134°). Through its 4 O, P2 shares corners with 2 Li, 3 U and 1 P (P–O–P 134°).", "The relaxed crystal is itself among the listed phases, one from the Materials Project, and the Materials Project or the COD lists a sample in its space group.", "No moments survive from a start with parallel spins.", "The band gap is direct, at the zone-boundary point k = (0.5, −0.5, 0). The conduction bands are as low at the zone-boundary point k = (0.5, 0, −0.5), to within 0.01 eV. Here k is in the reciprocal axes of the conventional cell."]}, "run_times": {"relaxation_and_ground_state": ["The learned potential PET-OMat, first guess at the structure, which DFT may not use (29 atoms): 15 s on 4 vCPUs (AMD EPYC).", "r²SCAN single point, 2 runs (29 atoms): 23 s (24 k-points, spin-polarised) and 26 s (112 k-points) on 16 vCPUs (AMD EPYC).", "r²SCAN single point (29 atoms, 18 k-points): 23 s on 4 vCPUs (AMD EPYC).", "r²SCAN relaxation (29 atoms, 24 k-points, 13 steps): 82 s on 16 vCPUs (AMD EPYC).", "r²SCAN single point with band energies, 3 runs (29 atoms, 24 k-points): from 18 s (bands at 52 k-points) to 28 s (bands at 109 k-points) on 16 vCPUs, summing to 70 s.", "r²SCAN+SOC single point with band energies, 2 runs (29 atoms, 18 k-points): 96 s (bands at 14 k-points) and 37 min (with a search for the band edges over many further k-points) on 16 vCPUs (AMD EPYC).", "Together these used 11 vCPU-hours."]}}